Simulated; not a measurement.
{"formula": "InGaN2", "space_group": "I-42d", "property": "lattice thermal conductivity", "of": {"temperature_K": 300}, "method": {"name": "the phonons' Boltzmann equation with three-phonon, four-phonon and isotope scattering, and wave-like tunnelling between branches, on forces from r²SCAN", "program": "The DFT code, phono3py 4.13 and FourPhonon 1.3, with our own scripts for the force constants", "known_error": "In our test of r²SCAN near 300 K on 44 crystals that are bonded in three dimensions, it lay typically 13% above single crystals' measured values and 50% above polycrystals', and one in ten was off by a factor of 2."}, "notes": ["In and Ga are ordered here on sites with like surroundings, over which a real sample may mix them at random. The conductivity is the ordered model's. Scattering by disorder is left out, so the disordered alloy's may be several times lower, above all where it mixes unlike masses.", "The conductivity is a mean over directions, for the perfect lattice as it is at 0 K, whether or not that survives to this temperature.", "The force constants were fitted to the forces in 140 randomly displaced supercells, with Born charges found by perturbation theory with r²SCAN.", "The strongest bonds set the cubic forces' share, which says little of a loosely held atom.", "The carriers' medians are weighted by the heat that each mode carries, and that of the free path needn't be the product of the other two. These medians follow whichever modes still carry the heat, so more scattering can raise them.", "Branches are counted from the lowest at each wavevector.", "The phonons' mesh has 1,210 wavevectors, and a listed mode's share of the heat is that of all its equivalent wavevectors together. The modes nearest Γ also stand for the longer waves that the mesh misses, so their shares, and those of the lowest frequencies, depend on the mesh.", "The grains' walls are taken to scatter every phonon.", "Wavevectors q are in the reciprocal axes of the conventional cell."], "values": {"conductivity_W_per_m_K": 63, "conductivity_by_axis_W_per_m_K": {"a": 64, "b": 64, "c": 61}, "isotopically_pure_conductivity_W_per_m_K": 66, "conductivity_in_100_nm_grains_W_per_m_K": 22, "frequency_below_which_heat_is_carried_in_100_nm_grains_cm-1": {"50%": 116, "90%": 216}, "percent_of_heat_by_the_lowest_three_branches_in_100_nm_grains": 51, "lattice_thermal_diffusivity_mm2_per_s": 27, "isochoric_heat_capacity_MJ_per_m3_K": 2.31, "heat_carriers": {"median_free_path_nm": 230, "median_speed_km_per_s": 3.4, "median_lifetime_ps": 65, "percent_of_heat_capacity_that_carries_half_the_heat": 1.5}, "frequency_below_which_heat_is_carried_cm-1": {"50%": 80, "90%": 190}, "percent_of_heat_by_frequency_cm-1": {"0 to 25": 6, "25 to 50": 19, "50 to 75": 21, "75 to 100": 21, "100 to 125": 10, "125 to 150": 6, "150 to 175": 4, "175 to 200": 6, "200 to 225": 5, "over 225": 3}, "percent_of_heat_by_branch": {"1": 26, "2": 25, "3": 24, "4": 2, "5": 4, "6": 3, "7 to 24": 16}, "modes_that_carry_the_most_heat": [{"branch": 1, "at": "q = (1/11, 0, 0)", "equivalent_wavevectors": 4, "frequency_cm-1": 24, "speed_km_per_s": 3.8, "lifetime_ps": 840, "percent_of_heat": 4.4}, {"branch": 3, "at": "q = (1/11, 0, 1/5)", "equivalent_wavevectors": 8, "frequency_cm-1": 62, "speed_km_per_s": 6.2, "lifetime_ps": 150, "percent_of_heat": 3.8}, {"branch": 3, "at": "q = (1/11, 0, 0)", "equivalent_wavevectors": 4, "frequency_cm-1": 38, "speed_km_per_s": 5.9, "lifetime_ps": 270, "percent_of_heat": 3.3}, {"branch": 3, "at": "q = (1/11, 1/11, 0)", "equivalent_wavevectors": 4, "frequency_cm-1": 58, "speed_km_per_s": 6.3, "lifetime_ps": 200, "percent_of_heat": 2.5}, {"branch": 2, "at": "q = (1/11, 0, 0)", "equivalent_wavevectors": 4, "frequency_cm-1": 26, "speed_km_per_s": 3.9, "lifetime_ps": 460, "percent_of_heat": 2.5}, {"branch": 3, "at": "q = (2/11, 1/11, 1/5)", "equivalent_wavevectors": 16, "frequency_cm-1": 103, "speed_km_per_s": 5.6, "lifetime_ps": 63, "percent_of_heat": 1.9}, {"branch": 3, "at": "q = (1/11, 1/11, 1/5)", "equivalent_wavevectors": 8, "frequency_cm-1": 80, "speed_km_per_s": 6.5, "lifetime_ps": 74, "percent_of_heat": 1.8}, {"branch": 2, "at": "q = (1/11, 0, 1/5)", "equivalent_wavevectors": 8, "frequency_cm-1": 41, "speed_km_per_s": 4.1, "lifetime_ps": 160, "percent_of_heat": 1.7}], "heat_capacity_weighted_anharmonic_linewidth_percent_of_frequency": 0.26, "cubic_forces_at_classical_thermal_displacements_percent_of_harmonic": 15, "four_phonon_percent_of_heat_carrying_phonons_scattering": 4, "tunnelling_percent_of_conductivity": 0}, "structure": {"cell": {"a": 4.771, "c": 9.364}, "sites": [["In", "4a", 0, 0, 0], ["Ga", "4b", 0, 0, 0.5], ["N", "8d", 0.2863, 0.25, 0.125]], "relaxed_in": "r²SCAN", "starting_structure": "a calculated one from the Alexandria database"}, "ground_state": {"method": "r²SCAN", "program": "dft", "energy_above_hull_meV_per_atom": 33, "magnetic_order": "none"}, "notes_on_the_results": {"notes": ["The conductivity would be 5% higher without four-phonon scattering, and 1% lower in the relaxation-time approximation.", "Our own correction for the longest sound waves, which phono3py's mesh samples poorly, gives 11% of the conductivity.", "By the fitted force constants, the lowest optical mode at Γ is 142 cm⁻¹, moving the atoms mostly perpendicular to c, with 84% of its kinetic energy on In and 10% on Ga; and the lowest mode of the waves that double the cell, at q = (1/2, 1/2, 0), is 92 cm⁻¹, with 84% of its kinetic energy on In.", "A separate calculation of its harmonic spectrum, by frozen waves, found no imaginary mode at its own wavevectors.", "The remaining notes are on the crystal's structure and ground state.", "At its size, the gap in r²SCAN is typically 20 to 40% too narrow, by our tests, and can be under half the real one."]}, "run_times": {"this_property": ["Drawing of randomly displaced supercells: 1 s on 4 vCPUs (AMD EPYC).", "r²SCAN single point, 134 runs: from 9 s (24 atoms, 18 k-points) to 27 s (40 atoms, 12 k-points) on 4 vCPUs (AMD EPYC), summing to 38 min.", "r²SCAN single point, 10 runs: from 9 s (24 atoms, 48 k-points) to 14 s (40 atoms, 36 k-points) on 16 vCPUs (AMD EPYC), summing to 1.8 min.", "r²SCAN DFPT permittivity and Born charges with their ground state (8 atoms, 400 k-points, further k-points of its own for the field's response): 96 s on 4 vCPUs (AMD EPYC 7R13).", "phono3py and FourPhonon, phonon Boltzmann transport with three-phonon scattering and randomly sampled four-phonon processes, after a fit of force constants to given forces (8 atoms, 1,210 three-phonon q-points): 2.5 min on 16 vCPUs (AMD EPYC).", "Together these used 3.8 vCPU-hours."]}}